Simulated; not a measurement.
{"material": "ZnS with Ca on 4.17% of the cation sites, stress-free", "series": ["Wurtzites with 2 Ca on cation sites, in a cell of 48 formula units, stress-free: the host changes", "ZnS with 2 X on cation sites, in a cell of 48 formula units, stress-free: the element X changes", "ZnS with n Ca on cation sites, in a cell of 48 formula units, stress-free: the number n changes"], "method": "Plane-wave PAW DFT in our DFT code, with static nuclei, in a neutral periodic cell of 48 formula units, Zn46Ca2S48. Structures were searched with the learned potential PET-MAD, which also proposed the steps, and relaxed on r²SCAN+rVV10's forces at the k-point (¼, ¼, ¼). Values in r²SCAN, PBEsol and LDA are each relaxed again in that functional, on its own lattice, and HSE06's are single points on the r²SCAN+rVV10 structures. Energies, gaps and charges are taken on four k-points that include Γ, after a search for lower electronic states, which also tries spin in the main method, and in the others if the gap is narrow. A gap is between the last filled and the first empty level there, a defect's included. The smooth cutoff is centred at 570 eV, or 510 eV in HSE06. The cell's size and c/a are free, and it keeps its hexagonal or cubic shape. The cations are in one fixed quasi-random arrangement. Coordinations are Hoppe's effective ones, with their weighted bond lengths. The layered structure is the wurtzite's own cell, relaxed with each column's mean buckling held at zero, so it needn't be a minimum. Rock salt and zinc blende have a quasi-random arrangement of their own. Two cells' levels are lined up by the mean electrostatic potential at their S atoms. There is no vibrational, surface or interface energy.", "known_errors": ["The checks against measurements give mean differences, for r²SCAN+rVV10 unless another method is named. Our marks were set beforehand. A value's is in brackets, and changes between compositions or stresses have to be within 50% of their size, with 80% going the right way.", "The lattice constant a, against AlScN and GaScN films: 0.8% off on 13 values (mark 1%); the changes are 31% off; 9 of 9 go the right way. This met our marks.", "The ratio c/a, against AlScN, AlBN, GaScN and ZnMgO films: 0.9% off on 20 values (mark 1.5%); the changes are 33% off; 12 of 12 go the right way. This met our marks.", "The HSE06 gap, against AlScN, AlBN, AlYN and ZnMgO films: 12% off on 13 values (mark 10%); the changes are 39% off; 7 of 8 go the right way. This missed our marks.", "The dopant's share past which rock salt is lower than wurtzite, against where it first appears in films: 33% off on 4 values (mark 25%). This missed our marks. It's 49% against 35 to 40% in AlScN, 37% against 58% in ZnMgO, and 19% against 30% in AlCrN.", "Other dopants weren't checked, nor the effects of vacancies or strain.", "VASP's r²SCAN+rVV10 differs by 1% on 7 energies (of 339 meV per formula unit on average).", "In undoped crystals, on 33 energies (of 350 meV per formula unit on average), the differences from the RPA are 3% for r²SCAN+rVV10, 5% for r²SCAN, 9% for PBEsol, 6% for LDA and 4% for HSE06.", "A doped cell's stress-free phases are searched twice, the second time harder. So a lower form may remain.", "Another quasi-random arrangement of the dopants changed 36 energies between phases by 5% on average, and 27 meV per formula unit at most."], "energy_over_the_wurtzite_phase_meV_per_formula_unit": {"layered hexagonal (held flat)": {"r²SCAN+rVV10": 317.8, "r²SCAN": 316.5, "PBEsol": 310.0, "LDA": 326.7, "HSE06": 307.6, "methods_agree_on_the_sign": "yes"}, "zinc blende": {"r²SCAN+rVV10": -3.0, "r²SCAN": -2.6, "PBEsol": -3.1, "LDA": -4.3, "HSE06": -0.8, "methods_agree_on_the_sign": "too close to tell"}}, "lowest_of_these": {"r²SCAN+rVV10": "zinc blende", "r²SCAN": "zinc blende", "PBEsol": "zinc blende", "LDA": "zinc blende", "HSE06": "zinc blende or wurtzite (within 2 meV)"}, "changes": {"from": "ZnS, stress-free", "the layered hexagonal (held flat) phase's energy over the wurtzite phase's, in meV per formula unit": {"r²SCAN+rVV10": -31.9, "r²SCAN": -32.4, "PBEsol": -31.2, "LDA": -34.9, "HSE06": -27.5, "methods_agree_on_the_sign": "yes"}, "the zinc blende phase's energy over the wurtzite phase's, in meV per formula unit": {"r²SCAN+rVV10": 2.8, "r²SCAN": 2.7, "PBEsol": 2.5, "LDA": 2.6, "HSE06": 2.4, "methods_agree_on_the_sign": "yes"}, "the wurtzite phase's gap, in eV": {"r²SCAN+rVV10": 0.0, "r²SCAN": 0.0, "PBEsol": 0.01, "LDA": 0.01, "HSE06": -0.01, "methods_agree_on_the_sign": "too close to tell"}, "the wurtzite phase's last filled and first empty levels, in eV": {"HSE06": [-0.12, -0.12]}}, "phases": {"wurtzite": {"search": "PET-MAD relaxed 51 starts, of which 51 kept this phase, and r²SCAN+rVV10 refined 2.", "r²SCAN+rVV10": {"a_A": 3.82, "c_A": 6.252, "c_over_a": 1.637, "mean_u": 0.3748, "least_and_most_buckling_of_a_column_A": [0.61, 0.82], "volume_per_cation_site_A3": 39.5, "by_element": {"Zn": {"coordination": 4.0, "bond_A": 2.33, "bader_charge_e": 0.97}, "Ca": {"coordination": 4.0, "bond_A": 2.63, "bader_charge_e": 1.5}, "S": {"coordination": 3.9, "bond_A": 2.335, "bader_charge_e": -0.99}}}, "r²SCAN": {"a_A": 3.836, "c_A": 6.275}, "PBEsol": {"a_A": 3.81, "c_A": 6.236}, "LDA": {"a_A": 3.766, "c_A": 6.17}, "gap_eV": {"r²SCAN+rVV10": 2.78, "r²SCAN": 2.78, "PBEsol": 2.17, "LDA": 2.2, "HSE06": 3.49}}, "layered hexagonal (held flat)": {"r²SCAN+rVV10": {"a_A": 3.964, "c_A": 5.825, "c_over_a": 1.469, "mean_u": 0.5, "least_and_most_buckling_of_a_column_A": [0.0, 0.0], "volume_per_cation_site_A3": 39.64, "by_element": {"Zn": {"coordination": 3.4, "bond_A": 2.307, "bader_charge_e": 1.0}, "Ca": {"coordination": 4.8, "bond_A": 2.675, "bader_charge_e": 1.48}, "S": {"coordination": 3.4, "bond_A": 2.318, "bader_charge_e": -1.02}}}, "r²SCAN": {"a_A": 3.957, "c_A": 5.995}, "PBEsol": {"a_A": 3.967, "c_A": 5.715}, "LDA": {"a_A": 3.928, "c_A": 5.626}, "gap_eV": {"r²SCAN+rVV10": 1.94, "r²SCAN": 2.07, "PBEsol": 1.28, "LDA": 1.18, "HSE06": 2.65}, "last_filled_and_first_empty_levels'_shifts_from_the_wurtzite_phase_eV": {"HSE06": [0.17, -0.67]}}, "rock salt": {"search": "PET-MAD relaxed 27 starts, of which 0 kept this phase, and r²SCAN+rVV10 refined 2.", "not_found": "In r²SCAN+rVV10 it distorted past our own limit of 0.40 Å rms. It ended 0.57 Å rms from that lattice's sites. That end lies at +459.5 meV per formula unit from the wurtzite phase."}, "zinc blende": {"search": "PET-MAD relaxed 51 starts, of which 51 kept this phase, and r²SCAN+rVV10 refined 2.", "r²SCAN+rVV10": {"a_A": 5.404, "volume_per_cation_site_A3": 39.46, "by_element": {"Zn": {"coordination": 4.0, "bond_A": 2.33, "bader_charge_e": 0.96}, "Ca": {"coordination": 4.0, "bond_A": 2.627, "bader_charge_e": 1.5}, "S": {"coordination": 3.9, "bond_A": 2.335, "bader_charge_e": -0.99}}}, "r²SCAN": {"a_A": 5.426}, "PBEsol": {"a_A": 5.391}, "LDA": {"a_A": 5.331}, "gap_eV": {"r²SCAN+rVV10": 2.71, "r²SCAN": 2.71, "PBEsol": 2.1, "LDA": 2.13, "HSE06": 3.43}, "last_filled_and_first_empty_levels'_shifts_from_the_wurtzite_phase_eV": {"HSE06": [-0.01, -0.08]}}}, "r²SCAN+rVV10_structure_of_the_wurtzite_phase": {"cell_A": [[11.46, 0.0, 0.0], [0.0, 13.232, 0.0], [0.0, 0.0, 12.503]], "fractional_positions": {"Zn": "0.9998 0.0010 0.9994; 0.1652 0.2517 0.9990; 0.0031 0.1679 0.2515; 0.1656 0.4195 0.2501; 0.9981 0.9999 0.5011; 0.1633 0.2575 0.5013; 0.0005 0.1668 0.7495; 0.1663 0.4176 0.7502; 0.9997 0.4998 0.0006; 0.1663 0.7475 0.9999; 0.0015 0.6665 0.2511; 0.1621 0.9129 0.2451; 0.9963 0.4991 0.5008; 0.1627 0.7436 0.5003; 0.0008 0.6658 0.7498; 0.1655 0.9152 0.7548; 0.3326 0.0006 0.0027; 0.5006 0.2504 0.9996; 0.3296 0.1728 0.2460; 0.4982 0.4112 0.2505; 0.5031 0.2564 0.5006; 0.3327 0.1683 0.7541; 0.4985 0.4156 0.7502; 0.3330 0.4998 0.0010; 0.4960 0.7506 0.9933; 0.3291 0.6658 0.2516; 0.5002 0.9200 0.2446; 0.3336 0.4999 0.4994; 0.5026 0.7444 0.5063; 0.3317 0.6653 0.7488; 0.5008 0.9177 0.7542; 0.6682 0.0017 0.9999; 0.8342 0.2488 0.0005; 0.6668 0.1665 0.2504; 0.8358 0.4103 0.2501; 0.6704 0.9997 0.5002; 0.8337 0.2471 0.4999; 0.6666 0.1667 0.7498; 0.8350 0.4143 0.7508; 0.6671 0.4954 0.9955; 0.8372 0.7528 0.9954; 0.8379 0.9232 0.2509; 0.6709 0.4960 0.5069; 0.8357 0.7525 0.5056; 0.6674 0.6661 0.7522; 0.8337 0.9190 0.7494", "Ca": "0.3354 0.0013 0.4894; 0.6651 0.6678 0.2457", "S": "0.0024 0.0047 0.1855; 0.1639 0.2546 0.1853; 0.0021 0.1665 0.4385; 0.1641 0.4220 0.4369; 0.0016 0.0001 0.6878; 0.1668 0.2510 0.6881; 0.0005 0.1669 0.9360; 0.1664 0.4178 0.9371; 0.9978 0.5003 0.1876; 0.1657 0.7467 0.1859; 0.9955 0.6636 0.4377; 0.1471 0.9041 0.4295; 0.9993 0.4995 0.6873; 0.1662 0.7498 0.6870; 0.0006 0.6651 0.9358; 0.1662 0.9152 0.9415; 0.3294 0.0036 0.1923; 0.5001 0.2468 0.1857; 0.3326 0.1915 0.4300; 0.5031 0.4213 0.4374; 0.3324 0.0003 0.7017; 0.4995 0.2495 0.6874; 0.3324 0.1677 0.9407; 0.4976 0.4161 0.9362; 0.3344 0.4995 0.1883; 0.4772 0.7598 0.1765; 0.3340 0.6668 0.4386; 0.5226 0.9025 0.4283; 0.3332 0.4992 0.6862; 0.4995 0.7505 0.6926; 0.3312 0.6646 0.9347; 0.5008 0.9191 0.9399; 0.6687 0.0010 0.1862; 0.8354 0.2453 0.1874; 0.6653 0.1664 0.4377; 0.8333 0.4128 0.4374; 0.6660 0.0003 0.6870; 0.8336 0.2486 0.6867; 0.6669 0.1677 0.9366; 0.8357 0.4146 0.9367; 0.6672 0.4789 0.1798; 0.8528 0.7626 0.1796; 0.6714 0.6625 0.4568; 0.8345 0.9172 0.4377; 0.6673 0.4979 0.6931; 0.8344 0.7513 0.6920; 0.6673 0.6661 0.9413; 0.8335 0.9194 0.9354"}}, "run_times": ["one phase's search with PET-MAD, and its r²SCAN+rVV10 relaxations in our DFT code, 6 runs (96 atoms): 94 to 1,449 s each on 8 vCPUs (AMD EPYC, AMD EPYC 9755, Intel Xeon, Intel Xeon 6975P-C).", "one route's r²SCAN+rVV10 relaxations and elastic bands in our DFT code, with starts and steps from PET-MAD (96 atoms): 1,067 s on 8 vCPUs (AMD EPYC 9755).", "r²SCAN+rVV10 single points in our DFT code, with a search for lower electronic states and Bader charges (96 atoms): 908 s on 8 vCPUs (AMD EPYC 9755).", "the phases, bands and saddle relaxed again in r²SCAN, in our DFT code, with steps from PET-MAD (96 atoms): 1,707 s on 8 vCPUs (AMD EPYC 9755).", "r²SCAN single points in our DFT code, with a search for lower electronic states (96 atoms): 208 s on 8 vCPUs (AMD EPYC 9755).", "the phases, bands and saddle relaxed again in PBEsol, in our DFT code, with steps from PET-MAD (96 atoms): 811 s on 8 vCPUs (AMD EPYC 9755).", "PBEsol single points in our DFT code, with a search for lower electronic states (96 atoms): 150 s on 8 vCPUs (AMD EPYC 9755).", "the phases, bands and saddle relaxed again in LDA, in our DFT code, with steps from PET-MAD (96 atoms): 1,205 s on 8 vCPUs (AMD EPYC 9755).", "LDA single points in our DFT code, with a search for lower electronic states (96 atoms): 164 s on 8 vCPUs (AMD EPYC 9755).", "HSE06 single points in our DFT code, with a search for lower electronic states (96 atoms): 46 s on one H100."]}